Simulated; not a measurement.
{"formula": "BiFeO3", "space_group": "R3c", "property": "vacancy", "of": {"defect": "Bi vacancy", "charge": 0}, "method": {"name": "r²SCAN+U (U = 2.5 eV on Fe) supercell, relaxed in a fixed cell", "program": "dft"}, "notes": ["It is in an antiferromagnetic supercell of 80 atoms that repeats every 11.2 Å.", "In the compound the chemical potential of Bi is at most its element's, and wherever it is lower, the vacancy costs less by as much.", "Only the neutral defect was calculated, though in a crystal with a gap a charged one may cost less.", "The values leave out spin–orbit coupling.", "The remaining notes are on the crystal's structure and ground state.", "In our tests on oxides, the gap in r²SCAN with a U missed measured ones by 0.5 eV on average, and was about as often too wide as too narrow.", "r²SCAN+U can choose the wrong magnetic order, or give one to a crystal that really has none."], "values": {"formation_energy_with_its_atom_put_in_its_element_eV": 6.17, "element_as": "rhombohedral Bi (space group R-3m)", "change_of_net_moment_muB": null}, "structure": {"cell": {"a": 5.587, "c": 13.907}, "sites": [["Bi", "6a", 0, 0, 0], ["Fe", "6a", 0, 0, 0.2207], ["O", "18b", 0.1094, 0.352, 0.2853]], "relaxed_in": "r²SCAN+U (U = 2.5 eV on Fe)", "starting_structure": "a measured one from the Crystallography Open Database"}, "ground_state": {"method": "r²SCAN+U", "program": "dft", "energy_above_hull_meV_per_atom": 4, "magnetic_order": "antiferromagnetic"}, "notes_on_the_results": {"notes": ["Relaxing moves the nearest atoms: 6 O by 0.09 to 0.31 Å outwards.", "It has a net moment of 2.10 μB. This cell's electrons don't divide between the spins in whole numbers, as a lone defect's would, so its moment is unsure. The crystal's gap in r²SCAN+U is 2.58 eV, and the vacancy leaves 3.0 holes in the valence band or near it. Electrons or holes crowd the band of so small a cell, and an estimate of that, 0.04 eV, has been taken off the energy.", "If Bi's charge in the crystal is +3, as was assumed, its vacancy leaves three holes. A U can hold them on single atoms, so relaxations were started with them on chosen atoms, and with none chosen. In the lowest, no single atom with a U takes up much of them. Every start ended in that state. No start put a lone hole on a single anion. Other placements may be lower.", "A learned potential (PET-OMat) gave DFT its first guess, and found no other low minimum by pushing the atoms around this vacancy. Two further starting structures for DFT had a new bond between two of the vacancy's anions. Those gave no clearly lower form. Also relaxed: the same site from a starting structure with bonded anions, 0.26 eV higher (its largest move is O's 1.30 Å and its shortest new contact is O–O at 1.34 Å); the same site from a starting structure with bonded anions, 0.35 eV higher (its largest move is O's 1.32 Å and its shortest new contact is O–O at 1.34 Å)."]}, "run_times": {"this_property": ["The learned potential PET-OMat, relaxations of a supercell with a vacancy (79 atoms, 1 defect position): 41 s on 16 vCPUs (Intel Xeon).", "r²SCAN+U relaxation in a fixed cell, 10 runs (9 k-points, spin-polarised): from 68 s (79 atoms, 5 steps) to 6.5 min (79 atoms, 13 steps) on 16 vCPUs (AMD EPYC), summing to 39 min.", "r²SCAN+U single point, 2 runs (10 atoms, spin-polarised): 12 s (128 k-points) and 17 s (72 k-points) on 4 vCPUs (Intel Xeon).", "r²SCAN+U single point (79 atoms, 16 k-points, spin-polarised): 3.6 min on 16 vCPUs (AMD EPYC).", "Together these used 12 vCPU-hours.", "Its runs, timed or not, include those on the perfect crystal, but not any shared ones behind its element's energy."]}}